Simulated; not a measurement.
{"formula": "Ac2GeBr2", "space_group": "P-3m1", "property": "refractive index and optical absorption", "method": {"name": "r²SCAN+rVV10 by independent particles, moved to HSE06's gap, without excitons, local fields, phonons or spin–orbit coupling", "program": "dft", "known_error": "In our tests on 54 crystals with direct gaps over 1.2 eV, it missed the refractive index measured below the gap by 3% on average, while Abbe numbers were about a quarter too high, and absorption near the edge was often only half the measured."}, "notes": ["Local fields would lower the index and the absorption most for light polarised perpendicular to its layers. In our tests on four layered semiconductors, that index less the one within the layers was 0.2 to 0.6 too high, so a large birefringence may be half the real one, and a small one many times too small or of the wrong sign."], "caution": "Some of these results are doubtful; see the notes after them.", "structure": {"cell": {"a": 4.63, "c": 9.725}, "sites": [["Ac", "2d", "1/3", "2/3", 0.1788], ["Ge", "1a", 0, 0, 0], ["Br", "2d", "1/3", "2/3", 0.6399]], "relaxed_in": "r²SCAN+rVV10", "starting_structure": "a calculated one from the Alexandria database"}, "values": {"refractive_index_at_long_wavelengths": 3.03, "electronic_permittivity": 9.2, "refractive_index_at_589_nm": 2.58, "refractive_index_at_589_nm_by_polarisation": {"across c": 2.33, "along c": 3.11}, "birefringence_at_long_wavelengths": 0.564, "birefringence_at_589_nm": 0.782, "abbe_number": null, "onset_of_direct_absorption_at_1_per_μm_eV": 0.93, "onset_above_band_gap_eV": 0.03, "onset_of_direct_absorption_at_10_per_μm_eV": 1.1, "direct_absorption_at_589_nm_per_μm": 19, "efficiency_of_an_ideal_solar_cell_0.5_μm_thick_by_direct_absorption_percent": 29.1}, "ground_state": {"method": "r²SCAN+rVV10", "program": "dft", "energy_above_hull_meV_per_atom": 0, "magnetic_order": "none"}, "notes_on_the_results": {"notes": ["Every transition is moved up by 0.22 eV, which makes the least direct gap 0.93 eV, as in HSE06. The band gap in HSE06 is 0.90 eV, and without phonons nothing is absorbed between the two.", "The transition across r²SCAN+rVV10's least direct gap, at M, is weak: its Kane energy 2|p|²/m is 0.98 eV, as a mean over polarisations (1.5 across c and 0.00 along c). No transition at that point up to 3.0 eV higher has a mean Kane energy of 1 eV.", "Some polarisation reaches 1 per μm at 0.93 eV, and at 1.14 eV all of them do, a spread of 0.21 eV. By axis, it is first reached at 0.93 eV across c and 1.14 eV along c.", "Up to 8 eV, the mean ε₂, smoothed by 0.1 eV, has peaks of 8.2 at 1.2 eV, 4.6 at 3.4 eV and 8.5 at 5.2 eV.", "Light of 589 nm lies above the direct gap, so the index there is the real part of a complex one, which we haven't tested and which can change fast with the wavelength. The mean index doesn't rise from 656 nm to 486, where it is 2.53 and 2.15, so it has no Abbe number.", "Sunlight (AM1.5G) offers 52.1 mA/cm² above the band gap of 0.90 eV, of which a film 500 nm thick on a mirror, with no reflection at its front, absorbs 51.6. With only the radiative loss of a perfect absorber with that gap, a film's efficiency would be 29.1%.", "Spin–orbit coupling, which is left out, narrows the least direct gap by 0.07 eV, and may move the onsets by as much.", "The onsets share the error of HSE06's gap. In our tests on 27 semiconductors to which it gave under 1 eV, HSE06 missed the measured gap by 0.2 eV on average.", "The remaining notes are on the crystal's structure and ground state.", "The crystal's relaxation began in space group C2/m with 5 atoms in the primitive cell, and ended within 0.03 Å of the higher symmetry of space group P-3m1.", "At its size, the gap in r²SCAN+rVV10 is typically 20 to 40% too narrow, by our tests, and can be under half the real one."]}, "run_times": {"this_property": ["HSE06 single point with band energies (5 atoms, 108 k-points, bands at 4 k-points): 54 s on 16 vCPUs (Intel Xeon).", "r²SCAN+rVV10 single point with independent-particle optics, 2 runs (5 atoms, 192 k-points): 48 s (1 k-point for the optics, 34 empty bands) and 16 min (56 empty bands, k·p interpolation between the k-points) on 4 vCPUs (Intel Xeon).", "Together these used 80 vCPU-minutes."]}}